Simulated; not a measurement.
{"material": "amorphous SiO₂/largely crystalline HfO₂ with an oxide layer of 75% W and 25% Nb", "family": "dipole layers between amorphous silica and largely crystalline hafnia", "design": {"dopant": "W", "codopant": "Nb", "share": 25}, "added_cations_1e14_per_cm2": {"Nb": 1.81, "W": 5.44}, "method": "Learned potentials made this structure. NEP89 quenched the two films, and PET-MAD relaxed them, and then, with every mass set to 25 u, melted the middle of the stack at 5000 K, held it at 3200 K for 4.5 ps, cooled it to 1400 K in 9 ps and then to 100 K, and relaxed it. r²SCAN at 500 eV (PAW, Γ point, dipole correction) then relaxed it for up to 12 steps, towards 0.12 eV/Å. Atoms tagged 0 stayed where the potentials put them, and those tagged 2 moved as one body. The undoped stacks' and crystalline oxides' values were calculated beforehand in the DFT code, with the same PAW files. A threshold shift is the vacuum step of a blank, which is the same stack with a layer of HfO₂, less this stack's.", "check_against_measurements": "This method missed its check: for six elements, differences between mean shifts were 0.32 V off, where 0.25 was allowed and predicting no change gives 0.44. That supports a large change's direction, and not its size. The other quantities are unchecked. No measured shift was compared for Nb. No measured shift was compared for W.", "limits": "There is no silicon channel, gate metal or fixed charge, and the layer was put at the interface by hand. The potentials have no explicit long-range electrostatics. PET-MAD's energies favour large dipoles more than r²SCAN's do, so it probably exaggerates differences between layers. The slab's free faces can set its gap. The melt's height is fixed by an assumed volume for each oxide, which the added thickness mostly repeats.", "note": "This is one small glass. Its step scatters from glass to glass by 0.6 to 1.2 V, depending on the layer, so only the mean of many is a prediction. A state's shares are as the DFT code divides it among the atoms, and another division would give other shares.", "zero_of_the_shifts": "The blank only adds HfO₂ to HfO₂, which should shift nothing, yet its vacuum step lies 0.26 ± 0.05 V from that of the stack with no layer, for an unknown cause. So the zero of these shifts is unsure by about that much, and those from the blank were mostly more negative than the measured ones. This layer's mean shift is negative from the blank and positive from the stack with no layer, so the calculation doesn't show which way it moves a threshold.", "threshold_shift_of_all_cells_V": {"mean": -0.154, "standard_error": 0.077, "cells": 127, "mean_from_the_stack_with_no_layer": 0.11}, "r2SCAN": {"vacuum_step_hafnia_less_silica_eV": -2.239, "slab_gap_eV": 2.889, "highest_filled_state_shares": {"Si": 0.0, "O": 0.95, "Hf": 0.04, "W": 0.0, "Nb": 0.0}, "lowest_empty_state_shares": {"Si": 0.0, "O": 0.39, "Hf": 0.05, "W": 0.55, "Nb": 0.01}, "threshold_shift_V": 0.407, "largest_force_left_eV_per_angstrom": 0.102, "dopants": {"Nb": {"effective_coordination_number": 3.97, "oxygen_bond_angstrom": 1.881, "share_of_its_oxygens_on_Si": 0.2, "share_of_its_oxygens_on_Hf": 0.6}, "W": {"effective_coordination_number": 4.6, "oxygen_bond_angstrom": 1.846, "share_of_its_oxygens_on_Si": 0.11, "share_of_its_oxygens_on_Hf": 0.71}}, "Si_O_Si_bridges": 45, "oxygens_on_one_Si": 6, "O_O_bonds": 0}, "structure_from_the_learned_potentials": {"cell_angstrom": [10.5, 10.5, 31.0], "elements": "Si O O O O Si O Si O O O O O O O O Si O O O O Si Si O Si Si Si Si O O O O O O O O O Si O O O Si Si O O O Si O Si Si Si Si O O Si O O O O O O O Si Si O O Si Si O Si O O Hf O O O Hf O O Hf O Hf Hf Hf O O O Hf Hf Hf O O O O O O O O O O O Hf O Hf Hf O O O Hf Hf O Hf O Hf O O O O O Hf Hf O O O O O Hf O O O O Hf Hf O Hf O O O O O O O Hf Hf O W O O O Nb O O O O O O O W O W O O O W W O O Nb O O O W O O O", "tags": "1111100110011010000000000111011101111111110010011001101101101011000000012121111111212112121212121221222211211111112122222122211122122111222212221111111111111111111111111111111", "positions_angstrom": [[1.333, 0.494, 13.232], [4.556, 5.837, 14.077], [10.448, 0.731, 12.36], [2.575, 7.792, 11.037], [3.979, 10.145, 10.78], [8.188, 0.898, 7.11], [1.486, 5.811, 5.461], [4.212, 1.829, 13.365], [0.449, 6.518, 12.202], [5.612, 6.841, 7.457], [10.018, 4.666, 8.72], [7.208, 3.643, 11.33], [7.249, 5.038, 14.034], [2.063, 1.444, 8.081], [3.55, 4.345, 17.024], [3.98, 1.221, 6.132], [5.26, 0.381, 6.703], [0.76, 6.857, 7.776], [5.217, 0.581, 8.303], [10.128, 4.132, 6.214], [8.543, 2.496, 7.436], [6.962, 6.324, 8.256], [1.515, 7.2, 6.37], [6.756, 0.891, 6.298], [4.861, 9.972, 9.412], [1.849, 6.394, 11.409], [9.455, 0.538, 11.061], [7.087, 2.254, 12.178], [9.312, 0.175, 6.135], [9.886, 1.801, 17.077], [5.093, 5.025, 11.64], [4.601, 0.946, 14.701], [3.102, 7.544, 6.584], [1.88, 9.587, 12.639], [4.025, 3.422, 13.563], [2.674, 1.427, 12.937], [6.299, 9.444, 10.012], [8.368, 3.885, 14.219], [1.602, 10.207, 10.143], [10.223, 1.335, 9.809], [6.526, 5.501, 9.562], [4.096, 4.862, 12.877], [1.259, 4.335, 6.174], [4.125, 8.691, 8.718], [1.603, 5.644, 10.017], [7.865, 5.227, 7.39], [2.407, 1.551, 6.45], [9.122, 6.878, 13.937], [10.402, 5.895, 13.594], [0.943, 5.465, 8.597], [9.067, 4.085, 7.469], [2.553, 9.411, 11.168], [5.54, 1.725, 12.377], [0.387, 9.993, 8.0], [7.802, 9.189, 9.46], [5.857, 3.489, 15.61], [1.448, 0.438, 5.754], [8.98, 9.502, 10.593], [7.426, 6.334, 11.864], [7.754, 7.709, 8.689], [7.811, 2.5, 13.62], [8.077, 10.421, 8.455], [6.608, 5.13, 11.116], [7.598, 6.522, 13.484], [0.643, 8.482, 5.817], [5.111, 9.277, 6.378], [0.287, 9.986, 6.377], [4.492, 8.036, 7.262], [2.027, 2.975, 5.717], [0.948, 0.635, 9.001], [1.867, 4.512, 7.677], [2.69, 5.373, 12.324], [8.479, 9.813, 24.001], [8.068, 9.769, 18.103], [4.598, 9.806, 25.487], [5.644, 6.436, 21.789], [9.71, 1.115, 21.46], [3.269, 1.194, 19.79], [7.056, 3.377, 18.05], [8.929, 5.37, 20.194], [6.947, 8.182, 19.663], [10.202, 8.079, 21.4], [0.644, 1.052, 25.098], [1.942, 5.733, 16.457], [7.364, 1.064, 23.718], [0.206, 5.734, 21.092], [9.772, 8.029, 19.366], [5.896, 1.059, 25.111], [6.666, 8.019, 21.701], [3.236, 6.297, 24.007], [1.742, 7.922, 20.887], [1.789, 9.799, 25.525], [8.963, 5.598, 18.246], [4.598, 6.301, 25.488], [3.326, 10.092, 21.843], [1.791, 6.297, 25.526], [8.311, 0.901, 19.95], [7.044, 6.313, 25.539], [1.794, 2.798, 25.524], [7.047, 4.747, 20.489], [4.648, 4.557, 23.523], [0.647, 8.05, 25.102], [4.645, 1.054, 23.526], [0.646, 4.55, 25.101], [7.291, 2.75, 20.137], [8.593, 9.525, 21.91], [4.602, 2.809, 25.48], [5.884, 2.746, 21.658], [3.102, 2.826, 18.529], [6.061, 7.694, 17.822], [1.776, 3.798, 19.52], [2.152, 10.015, 20.172], [10.175, 9.548, 16.629], [5.034, 4.578, 21.296], [9.891, 1.064, 23.514], [8.474, 2.663, 21.901], [9.896, 8.058, 23.518], [4.649, 8.049, 23.529], [9.849, 9.813, 25.472], [5.895, 4.559, 25.113], [8.482, 6.313, 24.007], [3.146, 5.717, 21.234], [7.367, 8.061, 23.721], [7.044, 2.81, 25.533], [7.041, 9.811, 25.53], [5.418, 8.753, 16.115], [1.508, 4.105, 21.383], [4.703, 3.849, 19.339], [2.118, 1.049, 23.71], [9.85, 6.308, 25.48], [8.436, 6.839, 21.697], [8.48, 2.814, 24.002], [3.234, 9.8, 24.008], [5.99, 9.928, 21.186], [4.624, 1.151, 21.343], [0.563, 4.3, 17.08], [9.893, 4.561, 23.517], [2.122, 8.048, 23.717], [7.366, 4.566, 23.722], [2.118, 4.549, 23.712], [9.256, 3.445, 19.506], [9.852, 2.809, 25.474], [5.897, 8.057, 25.116], [3.234, 2.801, 24.003], [9.731, 4.394, 13.467], [0.8, 0.766, 16.775], [0.443, 9.988, 21.219], [5.466, 9.781, 18.235], [4.681, 1.849, 17.338], [4.533, 0.198, 16.46], [1.037, 0.176, 18.507], [0.309, 7.064, 16.923], [3.361, 3.028, 21.878], [4.725, 6.793, 19.206], [0.946, 0.594, 14.827], [5.924, 1.298, 19.586], [0.691, 2.351, 21.488], [4.712, 7.55, 14.751], [6.531, 7.553, 14.107], [5.523, 4.022, 17.173], [2.047, 6.202, 18.541], [7.941, 7.561, 16.934], [8.639, 3.812, 15.806], [6.908, 10.182, 19.398], [2.993, 7.0, 19.749], [8.016, 1.21, 11.382], [3.12, 8.7, 19.028], [9.38, 3.85, 17.52], [3.4, 7.091, 16.009], [1.978, 2.1, 16.936], [5.901, 5.808, 17.06], [9.542, 8.137, 17.53], [3.991, 8.606, 13.658], [1.084, 5.801, 14.689], [2.859, 10.21, 16.588]]}, "structure_after_r2SCAN": {"cell_angstrom": [10.5, 10.5, 31.0], "elements": "Si O O O O Si O Si O O O O O O O O Si O O O O Si Si O Si Si Si Si O O O O O O O O O Si O O O Si Si O O O Si O Si Si Si Si O O Si O O O O O O O Si Si O O Si Si O Si O O Hf O O O Hf O O Hf O Hf Hf Hf O O O Hf Hf Hf O O O O O O O O O O O Hf O Hf Hf O O O Hf Hf O Hf O Hf O O O O O Hf Hf O O O O O Hf O O O O Hf Hf O Hf O O O O O O O Hf Hf O W O O O Nb O O O O O O O W O W O O O W W O O Nb O O O W O O O", "tags": "1111100110011010000000000111011101111111110010011001101101101011000000012121111111212112121212121221222211211111112122222122211122122111222212221111111111111111111111111111111", "positions_angstrom": [[1.358, 0.718, 13.16], [4.526, 6.127, 14.03], [10.45, 0.87, 12.312], [2.587, 7.905, 11.058], [3.986, 10.223, 10.765], [8.188, 0.898, 7.11], [1.486, 5.811, 5.461], [4.213, 2.079, 13.248], [0.395, 6.701, 12.057], [5.612, 6.841, 7.457], [10.018, 4.666, 8.72], [7.253, 3.842, 11.335], [7.238, 5.264, 13.925], [2.063, 1.444, 8.081], [3.601, 4.854, 16.944], [3.98, 1.221, 6.132], [5.26, 0.381, 6.703], [0.76, 6.857, 7.776], [5.217, 0.581, 8.303], [10.128, 4.132, 6.214], [8.543, 2.496, 7.436], [6.962, 6.324, 8.256], [1.515, 7.2, 6.37], [6.756, 0.891, 6.298], [4.861, 9.972, 9.412], [1.833, 6.513, 11.356], [9.432, 0.627, 11.029], [7.102, 2.432, 12.124], [9.312, 0.175, 6.135], [9.961, 2.192, 17.054], [5.064, 5.185, 11.64], [4.66, 1.243, 14.588], [3.102, 7.544, 6.584], [1.916, 9.771, 12.682], [4.016, 3.647, 13.563], [2.694, 1.642, 12.797], [6.293, 9.437, 10.016], [8.358, 4.109, 14.105], [1.586, 10.255, 10.175], [10.208, 1.369, 9.759], [6.474, 5.528, 9.543], [4.069, 5.09, 12.881], [1.259, 4.335, 6.174], [4.125, 8.691, 8.718], [1.646, 5.698, 9.993], [7.865, 5.227, 7.39], [2.407, 1.551, 6.45], [9.089, 7.119, 13.815], [10.346, 6.127, 13.462], [0.943, 5.465, 8.597], [9.067, 4.085, 7.469], [2.57, 9.516, 11.206], [5.53, 1.969, 12.26], [0.387, 9.993, 8.0], [7.798, 9.196, 9.464], [5.868, 3.921, 15.54], [1.448, 0.438, 5.754], [8.947, 9.577, 10.621], [7.342, 6.57, 11.785], [7.754, 7.709, 8.689], [7.786, 2.693, 13.587], [8.077, 10.421, 8.455], [6.573, 5.29, 11.11], [7.564, 6.761, 13.397], [0.643, 8.482, 5.817], [5.111, 9.277, 6.378], [0.287, 9.986, 6.377], [4.492, 8.036, 7.262], [2.027, 2.975, 5.717], [0.948, 0.635, 9.001], [1.867, 4.512, 7.677], [2.637, 5.535, 12.345], [8.624, 10.418, 23.858], [8.546, 10.178, 18.406], [4.743, 10.411, 25.344], [5.648, 7.018, 21.667], [9.85, 1.718, 21.313], [3.342, 1.749, 19.659], [7.117, 3.914, 17.941], [8.993, 6.106, 19.946], [6.927, 8.687, 19.57], [10.289, 8.659, 21.26], [0.789, 1.657, 24.955], [1.865, 6.221, 16.328], [7.509, 1.669, 23.575], [0.245, 6.282, 20.979], [9.767, 8.167, 19.306], [6.041, 1.664, 24.969], [6.707, 8.562, 21.612], [3.381, 6.902, 23.864], [1.816, 8.487, 20.664], [1.934, 10.404, 25.382], [8.868, 6.097, 17.927], [4.743, 6.906, 25.346], [3.457, 10.694, 21.729], [1.936, 6.902, 25.383], [8.446, 1.579, 19.818], [7.189, 6.918, 25.396], [1.938, 3.403, 25.382], [7.14, 5.393, 20.328], [4.793, 5.162, 23.381], [0.792, 8.655, 24.96], [4.79, 1.659, 23.383], [0.79, 5.154, 24.958], [7.392, 3.381, 20.035], [8.693, 10.117, 21.717], [4.746, 3.414, 25.338], [6.004, 3.371, 21.549], [3.123, 3.373, 18.39], [6.03, 8.163, 17.751], [1.934, 4.478, 19.425], [2.317, 10.528, 20.051], [10.178, 9.972, 16.492], [5.115, 5.159, 21.12], [10.036, 1.669, 23.371], [8.617, 3.258, 21.777], [10.041, 8.663, 23.376], [4.794, 8.654, 23.386], [9.994, 10.418, 25.329], [6.04, 5.164, 24.971], [8.627, 6.918, 23.864], [3.193, 6.289, 21.153], [7.512, 8.666, 23.578], [7.189, 3.415, 25.391], [7.186, 10.416, 25.388], [5.276, 9.084, 16.071], [1.553, 4.718, 21.274], [4.813, 4.288, 19.201], [2.263, 1.654, 23.567], [9.995, 6.912, 25.337], [8.5, 7.42, 21.616], [8.625, 3.419, 23.86], [3.379, 10.405, 23.865], [6.112, 10.498, 21.08], [4.721, 1.782, 21.194], [0.6, 4.742, 17.054], [10.038, 5.166, 23.375], [2.267, 8.653, 23.574], [7.511, 5.171, 23.58], [2.263, 5.154, 23.569], [9.346, 4.121, 19.402], [9.997, 3.414, 25.331], [6.042, 8.662, 24.973], [3.379, 3.406, 23.86], [9.701, 4.62, 13.322], [0.861, 1.174, 16.684], [0.558, 10.546, 21.047], [5.989, 10.399, 17.932], [4.705, 2.342, 17.225], [4.644, 0.678, 16.386], [1.158, 0.467, 18.369], [0.257, 7.504, 16.776], [3.488, 3.612, 21.74], [4.814, 7.045, 19.09], [1.011, 0.957, 14.755], [6.074, 1.833, 19.515], [0.85, 2.904, 21.288], [4.721, 7.873, 14.64], [6.558, 7.803, 14.095], [5.565, 4.545, 17.073], [2.142, 6.925, 18.354], [7.884, 8.243, 16.847], [8.697, 4.078, 15.677], [7.124, 10.725, 19.383], [3.13, 7.513, 19.647], [8.018, 1.36, 11.35], [3.632, 9.234, 19.139], [9.38, 4.333, 17.403], [3.265, 7.532, 15.761], [2.008, 2.535, 16.868], [5.949, 6.327, 16.846], [9.529, 8.617, 17.451], [4.151, 8.894, 13.43], [0.997, 6.101, 14.588], [2.982, 10.674, 16.56]]}, "run_times": ["melt and quench of 2 cells with the learned potential PET-MAD, 64 runs (175 atoms): 2,221 to 6,387 s each on 4 vCPUs (AMD EPYC, Intel Xeon).", "r²SCAN relaxation, 128 runs (175 atoms): 112 to 1,471 s each on 16 vCPUs (AMD EPYC, Intel Xeon).", "HSE06 single point, 4 runs (175 atoms): 628 to 1,194 s each on 16 vCPUs (AMD EPYC, Intel Xeon)."]}